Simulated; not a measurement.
{"formula": "CaGa2As2", "space_group": "P6_3/mmc", "property": "point defect", "of": {"defect": "P on As's site"}, "method": {"name": "HSE06 supercell at one k-point, with the atoms held where r²SCAN left them after a search in PBEsol, and corrected for its size", "program": "VASP 6.6.1, with our DFT code for the band gap and the permittivities, and pydefect 0.10.1 for the correction"}, "notes": ["Charges from +2 to −2 were calculated, in a supercell of 70 atoms whose images lie 10.5 Å apart. There, at one mean-value k-point, away from Γ, VASP relaxed 16 defect structures with PBEsol, and then, with r²SCAN, the best at each charge that the defect held. A relaxation stops, often at its first step in the second functional, once it is predicted to gain under 4 meV more in the first or 8 meV in the second, and that gain is counted. One that runs out of steps may have up to 50 meV left. The size correction (after Kumagai and Oba) uses a static permittivity of 16 to 20 by axis, from our DFT code's perturbation theory with r²SCAN. That functional gives this crystal a direct gap of only 0.44 eV, so the permittivity is a rough one, from a coarse k-mesh that avoids the points of high symmetry.", "An electron that might trap itself beside it wasn't sought. Only the nearest neighbours are listed, so longer bonds may be left out."], "caution": "The crystal's structure or ground state is in some doubt; see the notes after the results.", "structure": {"cell": {"a": 3.975, "c": 16.729}, "sites": [["Ca", "2a", 0, 0, 0], ["Ga", "4f", "1/3", "2/3", 0.1769], ["As", "4f", "1/3", "2/3", 0.6153]], "relaxed_in": "r²SCAN", "starting_structure": "a guess, made by putting other elements into another crystal's structure, and relaxing or resizing it with learned potentials"}, "values": {"host_band_gap_eV": 0.48, "stable_charges": [0], "transition_levels": []}, "ground_state": {"method": "r²SCAN", "program": "our DFT code", "energy_above_hull_meV_per_atom": 0, "magnetic_order": "none"}, "notes_on_the_results": {"notes": ["VASP then ran HSE06 on two of the defect's structures and on the perfect cell, with the atoms held. Those are the states that were stable in r²SCAN or might become so, and the hybrid hasn't tested any other charge. The valence-band top is the perfect cell's highest level, moved by r²SCAN's step from its k-point to the true top, and the gap of 0.5 eV is HSE06's by our DFT code.", "The defect is neutral at every Fermi level, with no level found in the gap. No positive state was found to be stable in the gap. No negative state was found to be stable in the gap (though the crossing (0/−1) lies only 0.41 eV inside the conduction band).", "Counting from the valence-band top, the study from r²SCAN's energies, in the same gap, has no level in the gap.", "At a charge of 0, it has 3 Ga at 2.45 Å and 3 Ca at 2.96 Å, where As had 3 Ga at 2.52 Å and 3 Ca at 3.00 Å.", "The remaining notes are on the crystal's structure and ground state.", "In r²SCAN, a gap as narrow as this crystal's is often half the real one, or less."], "on_the_method": {"known_error": "This sort of defect wasn't checked systematically, but donors' levels deeper than 0.1 eV were 0.3 eV from measured ones on average, and anion vacancies' 0.5 eV."}}, "run_times": {"this_property": ["Our DFT code, r²SCAN single point (10 atoms, 72 k-points): 11 s on 4 vCPUs (Intel Xeon).", "Our DFT code, HSE06 single point with band energies, 2 runs (10 atoms, 98 k-points): 47 s (bands at 1 k-point) and 58 s (bands at 3 k-points) on 16 vCPUs (AMD EPYC).", "Our DFT code, r²SCAN single point with band energies (10 atoms, 128 k-points, bands at 4 k-points): 11 s on 4 vCPUs (Intel Xeon).", "Our DFT code, r²SCAN DFPT permittivity and Born charges with their ground state (10 atoms, 72 k-points): 87 s on 16 vCPUs (AMD EPYC).", "Our DFT code, r²SCAN DFPT Γ-point phonons with their ground state (10 atoms, 72 k-points): 12 min on 16 vCPUs (Intel Xeon).", "pydefect, finite-size charge corrections, 17 runs: 2 to 3 s each on 4 vCPUs, summing to 36 s.", "Its runs, timed or not, include those on the perfect crystal, and the semilocal search for the defect's structures."]}}